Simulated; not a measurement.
{"formula": "C16H10Cl2N2O4", "space_group": "P2_1/c", "property": "orbital make-up of the electronic states", "method": {"name": "r²SCAN+rVV10, with Löwdin's projections of the states", "program": "our DFT code", "known_error": "In our tests on 61 crystals, our DFT code and VASP agreed within 0.05 eV on a centre and 1 point on a share nine times in ten, but another choice of orbitals often changes a share by 10 to 60% of itself, and typically moves a centre by 0.1 eV, or by 0.3 for an early metal's d and 0.7 for a metal's p."}, "notes": ["Our DFT code projects the states on free atoms' orbitals, made orthogonal by Löwdin's method, and our own script averages over energy, so counts and shares are approximate.", "A shell's centre is the mean energy of the middle 80% of its filled states, over all its element's atoms, and its marks are the means around their 10% and 90% points. Its count includes its share of the bonds, so a formally empty shell has one too.", "Energies are from the valence-band top, and states are counted down to −12 eV. A shell may have gaps between its marks, so its centre is a mean and needn't be a level. Weight in a distant band can pull a mark far out, and the centre too.", "The shares of the highest filled and the lowest empty state are means over any states that are degenerate with them. Those within 0.3 eV can differ, since a flatter band nearby can outweigh that state.", "The rest of the states lies in shells that aren't named, such as most elements' outer s, or in no orbital, as between the atoms."], "caution": "Some of these results are doubtful; see the notes after them.", "values": {"filled_shells": {"C 2p": {"electrons_per_atom": 2.4, "centre_eV": -5.92, "lower_mark_eV": -9.6, "upper_mark_eV": -2.1}, "H 1s": {"electrons_per_atom": 0.6, "centre_eV": -7.27, "lower_mark_eV": -10.5, "upper_mark_eV": -4.7}, "O 2p": {"electrons_per_atom": 4.6, "centre_eV": -3.73, "lower_mark_eV": -7.2, "upper_mark_eV": -1.0}, "N 2p": {"electrons_per_atom": 3.0, "centre_eV": -7.1, "lower_mark_eV": -10.4, "upper_mark_eV": -3.5}, "Cl 3p": {"electrons_per_atom": 5.1, "centre_eV": -3.76, "lower_mark_eV": -6.9, "upper_mark_eV": -1.8}}, "shares_within_0.3_eV_of_the_valence_band_top_percent": {"C 2p": 54, "O 2p": 26, "Cl 3p": 18, "N 2p": 1, "the rest": 2}, "shares_within_0.3_eV_of_the_conduction_band_bottom_percent": {"C 2p": 72, "N 2p": 23, "O 2p": 2, "Cl 3p": 1, "the rest": 3}, "shares_of_the_highest_filled_state_percent": {"C 2p": 54, "O 2p": 25, "Cl 3p": 19, "the rest": 2}, "shares_of_the_lowest_empty_state_percent": {"C 2p": 72, "N 2p": 22, "O 2p": 3, "the rest": 3}}, "structure": {"cell": {"a": 7.682, "b": 6.064, "c": 16.648, "beta": 115.32}, "sites": [["C", "4e", 0.0302, 0.0304, 0.0469], ["C", "4e", 0.0275, 0.7293, 0.4288], ["C", "4e", 0.0372, 0.217, 0.6596], ["C", "4e", 0.1479, 0.6091, 0.6155], ["C", "4e", 0.2073, 0.5486, 0.7029], ["C", "4e", 0.3624, 0.1705, 0.948], ["C", "4e", 0.4159, 0.5256, 0.4038], ["C", "4e", 0.4511, 0.1828, 0.0408], ["H", "4e", -0.0014, 0.5628, 0.8188], ["H", "4e", 0.1218, 0.6533, 0.9765], ["H", "4e", 0.2002, 0.1928, 0.2902], ["H", "4e", 0.1952, 0.767, 0.6022], ["H", "4e", 0.2965, 0.6539, 0.7577], ["O", "4e", 0.2415, 0.1956, 0.3974], ["O", "4e", 0.3368, 0.5325, 0.3215], ["N", "4e", 0.1524, 0.1457, 0.2229], ["Cl", "4e", 0.3968, 0.0966, 0.5927]], "relaxed_in": "r²SCAN+rVV10", "starting_structure": "a measured one from the Crystallography Open Database"}, "ground_state": {"method": "r²SCAN+rVV10", "program": "our DFT code", "energy_above_hull_meV_per_atom": 314, "magnetic_order": "none"}, "notes_on_the_results": {"notes": ["What a shell has below the lowest energy that is counted, as in the 2s bands of N, O and F, is left out, so its count can be short. That limit may run through a band here, so the marks and centres of H 1s and N 2p may depend on it.", "The remaining notes are on the crystal's structure and ground state.", "Its volume ends 5% smaller and its cell's a ends 7% shorter than in the measured structure from which it began. The calculation leaves out thermal and zero-point expansion.", "In our tests on crystals of molecules, so narrow a gap in r²SCAN+rVV10 was typically 25 to 40% narrower than HSE06's, which may itself be too narrow."]}, "run_times": {"this_property": ["Our DFT code, r²SCAN+rVV10 single point with density of states (68 atoms, 48 k-points, 288-point k-mesh for the density of states): 73 s on 16 vCPUs (AMD EPYC)."]}}